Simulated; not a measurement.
{"formula": "CsCrP2S7", "space_group": "C2", "property": "band gap and magnetic moments under pressure", "method": {"name": "r²SCAN, from cells of slightly less and more volume with the shape and atoms relaxed, at 0 K", "program": "dft", "known_error": "In our tests of r²SCAN on nine mostly stiff crystals without moments, the gap's dE/d ln V was on average 1.0 eV from the measured one and its dE/dP 7 meV per GPa, though a soft crystal's error per GPa can be many times that, and those tests say nothing of a magnet's slopes."}, "notes": ["The remaining notes are on the crystal's structure and ground state.", "r²SCAN can choose the wrong magnetic order, or give one to a crystal that really has none."], "caution": "Some of these results are doubtful; see the notes after them.", "structure": {"cell": {"a": 8.635, "b": 9.656, "c": 6.95, "beta": 96.97}, "sites": [["Cs", "2a", 0, 0, 0], ["Cr", "2b", 0, 0.589, 0.5], ["P", "4c", 0.2007, 0.2411, 0.5715], ["S", "2b", 0, 0.1116, 0.5], ["S", "4c", 0.1419, 0.4149, 0.706], ["S", "4c", 0.1621, 0.618, 0.2425], ["S", "4c", 0.1805, 0.7591, 0.6606]], "relaxed_in": "r²SCAN", "starting_structure": "a measured one from the Crystallography Open Database"}, "values": {"gap_slope_with_pressure_meV_per_GPa": 11.6, "gap_slope_with_log_volume_eV": -0.15, "least_direct_gap_slope_with_log_volume_eV": null, "log_moment_slope_with_log_volume": 0.06, "hydrostatic_bulk_modulus_GPa": 13.2}, "ground_state": {"method": "r²SCAN", "program": "dft", "energy_above_hull_meV_per_atom": 0, "band_gap_eV": 2.17, "magnetic_order": "antiferromagnetic"}, "notes_on_the_results": {"notes": ["With 2% less and more volume (steps of 0.02 in ln V), and the shape and atoms relaxed, in the same magnetic order, the pressure changes by +0.28 and −0.24 GPa, which is a bulk modulus of 13.2 GPa. Each 1% of volume changes a by 0.07%, b by 0.20% and c by 0.71%, and the angles too.", "The r²SCAN gap changes by +2 meV when squeezed and by −4 meV when stretched, so dE/d ln V is −0.15 eV and dE/dP is 11.6 meV per GPa.", "The least direct gap changes by −4 meV when squeezed and by −4 meV when stretched. Those make no single slope. The squeezed side alone gives a dE/d ln V of 0.19 eV and the stretched side −0.21, and neither counts as a result.", "The integral of the spin density's size, which is 0.32 μB per atom, changes by −0.11% when squeezed and by +0.11% when stretched, so d ln m/d ln V is 0.06.", "A slope of under 1 eV in the volume is within the method's error, so even its sign is unsure.", "The remaining notes are on the crystal's structure and ground state.", "Without a U, the gap in r²SCAN of a compound with moments on an open d shell can be several times too narrow."]}, "run_times": {"this_property": ["r²SCAN relaxation in a fixed cell, 7 runs (22 atoms, 72 k-points, spin-polarised): from 49 s (4 steps) to 89 s (5 steps) on 16 vCPUs (AMD EPYC), summing to 8.3 min.", "r²SCAN single point with band energies, 3 runs (22 atoms, 72 k-points, spin-polarised): from 36 s (bands at 40 k-points) to 54 s (bands at 41 k-points) on 16 vCPUs (AMD EPYC), summing to 2.3 min.", "Together these used 2.8 vCPU-hours."]}}